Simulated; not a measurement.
{"formula": "Ca3Ni2In3", "space_group": "C2/m", "property": "electric field gradients and quadrupole couplings", "method": {"name": "r²SCAN", "program": "our DFT code", "known_error": "In our tests on 74 crystals, 83 quadrupole couplings of various elements lay typically 10% from the measured ones, and within 25% four times in five, though small ones can be far off."}, "notes": ["The gradients are for atoms at rest. Vzz is the tensor's principal value of largest size. A coupling is the size of eQVzz/h, for the isotope's tabulated quadrupole moment Q (Stone, IAEA, INDC(NDS)-0833, 2021). A site's number counts its element's sites in the structure's order.", "Spin–orbit coupling is left out, which can move the gradients at and beside In. In our tests it moved some heavy elements' by next to nothing, and Bi's in Bi₂Se₃ by over half.", "The gradient at Ni is less sure than the known error says. In our repeats of gradients over 0.3 × 10²¹ V/m² that passed our other checks, our DFT code's and VASP's sizes differed by over a quarter at 17 of 48 sites of Ni and 12 of 44 of Ir, against 4% of all others."], "caution": "Some of these results are doubtful; see the notes after them.", "structure": {"cell": {"a": 17.438, "b": 4.206, "c": 5.254, "beta": 99.72}, "sites": [["Ca", "2a", 0, 0, 0], ["Ca", "4i", 0.1622, 0, 0.577], ["Ni", "4i", 0.2255, 0, 0.0854], ["In", "2d", 0, 0.5, 0.5], ["In", "4i", 0.3586, 0, 0.9264]], "relaxed_in": "r²SCAN", "starting_structure": "a calculated one from the Alexandria database"}, "values": {"sites": {"Ca1": {"Vzz_1e21_V_per_m2": 0.7, "asymmetry": 0.56, "isotope": "43Ca", "quadrupole_coupling_size_MHz": 0.689, "highest_NQR_line_MHz": 0.143}, "Ca2": {"Vzz_1e21_V_per_m2": -2.5, "asymmetry": 0.18, "isotope": "43Ca", "quadrupole_coupling_size_MHz": 2.47, "highest_NQR_line_MHz": 0.528}, "Ni": {"Vzz_1e21_V_per_m2": 3.61, "asymmetry": 0.11, "isotope": "61Ni", "quadrupole_coupling_size_MHz": 14.2, "highest_NQR_line_MHz": 7.09}, "In1": {"Vzz_1e21_V_per_m2": 3.07, "asymmetry": 0.43, "Vzz_axis": "along a", "isotope": "115In", "quadrupole_coupling_size_MHz": 57.3, "highest_NQR_line_MHz": 9.41}, "In2": {"Vzz_1e21_V_per_m2": 13.3, "asymmetry": 0.28, "Vzz_axis": "at 84° to its shortest bond (to Ni)", "isotope": "115In", "quadrupole_coupling_size_MHz": 249, "highest_NQR_line_MHz": 41.2}}}, "ground_state": {"method": "r²SCAN", "program": "our DFT code", "energy_above_hull_meV_per_atom": 26, "magnetic_order": "none"}, "notes_on_the_results": {"notes": ["At In1, a coarser mesh of k-points changes the gradient by 20%.", "By Löwdin's projections, In1's p orbital along the axis of Vzz holds 0.72 electrons, and the two across it 0.79 each on average; In2's p orbital along the axis of Vzz holds 0.81 electrons, and the two across it 0.87 each on average. These counts move charge from anions to cations, so they compare only between sites with like neighbours, and to about 0.03 electron. In our tests an imbalance of under 0.2 electron followed the gradient poorly.", "At Ca1, Ca2 and Ni, a coarser mesh of k-points may change the gradient by up to a quarter, or by 0.04 × 10²¹ V/m² where it is small."]}, "run_times": {"this_property": ["Our DFT code, r²SCAN single point with electric field gradients, 2 runs (8 atoms): 21 s (1,080 k-points) and 35 s (2,080 k-points) on 16 vCPUs (AMD EPYC).", "Our DFT code, r²SCAN single point (8 atoms, 512 k-points): 18 s on 16 vCPUs (AMD EPYC).", "Together these used 20 vCPU-minutes."]}}